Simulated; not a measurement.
{"formula": "K3CrBr6", "space_group": "P2_1/c", "property": "magnetic ground state among collinear orders", "method": {"name": "r²SCAN+U+rVV10 (U = 1 eV on Cr)", "program": "dft", "known_error": "On oxides and halides with a U in our tests, it told rightly whether a magnet has a net moment or is an antiferromagnet in 158 of 184, missed measured ordered moments by 0.3 μB on average, and gave an order to 10 of 11 that really have none. Its competing phases and elements may have used any of our builds. Put on one zero, their energies agreed within 0.13 meV per atom in nine of ten, but about one magnetic run in fifty ended in another state."}, "notes": ["The moments are spins alone, and a site's is that within a sphere whose radius is about 0.4 of its atom's shortest bond.", "In our tests on five chlorides and bromides, the gap in r²SCAN with a U was up to 1.5 eV too narrow."], "caution": "Some of these results are doubtful; see the notes after them.", "structure": {"cell": {"a": 7.347, "b": 7.973, "c": 13.052, "beta": 124.38}, "sites": [["K", "2a", 0, 0, 0], ["K", "4e", 0.2883, 0.0882, 0.7547], ["Cr", "2d", 0.5, 0, 0.5], ["Br", "4e", 0.168, 0.0302, 0.2797], ["Br", "4e", 0.2658, 0.6614, 0.0521], ["Br", "4e", 0.4039, 0.2252, 0.0571]], "relaxed_in": "r²SCAN+U+rVV10 (U = 1 eV on Cr)", "starting_structure": "a calculated one from the Alexandria database"}, "values": {"magnetic_order": "ferromagnetic", "kind_of_order_is_decided_in_this_method": false, "net_moment_μB_per_formula_unit": 3.0, "magnetisation_T": 0.11, "site_moments_μB": {"Cr": 2.91}, "list_of_orders": [{"order": "parallel spins", "energy_meV_per_magnetic_atom": 0}, {"order": "spins opposed in all of the Cr–Cr pairs at 7.35 Å and all at 7.64 Å", "energy_meV_per_magnetic_atom": 0.3}, {"order": "spins opposed in none of the Cr–Cr pairs at 7.35 Å and half at 7.64 Å", "energy_meV_per_magnetic_atom": 0.5}, {"order": "spins opposed in all of the Cr–Cr pairs at 7.35 Å and none at 7.64 Å", "energy_meV_per_magnetic_atom": 0.5}]}, "ground_state": {"method": "r²SCAN+U+rVV10", "program": "dft", "energy_above_hull_meV_per_atom": 12}, "notes_on_the_results": {"notes": ["By their coarse meshes of k-points, the list's energies can be several meV off.", "The magnetic order is undecided, since the lowest states are too close to rank with confidence. One of them has opposed spins and no net moment, and the values are for another. The spins lie 7.3 Å or more apart and hardly couple, so they would be paramagnetic at all but the lowest temperatures.", "This is the lowest state found from seven collinear starts. The list's distances and energies, per Cr, are from rougher runs with fewer k-points, on the structure relaxed from parallel spins. In the rougher runs, an opposed order at +0.3 meV per Cr has a gap in r²SCAN+U+rVV10 that is 0.06 eV wider than parallel spins'. The list leaves out further states, from +0.5 up."]}}